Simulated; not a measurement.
{"material": "amorphous Sc₀.₆Zr₀.₄O₁.₇ on monolayer WSe₂", "family": "amorphous insulators on monolayer channels", "design": {"channel": "WSe2", "host": "Sc", "guest": "Zr", "share": 0.4, "nitrogen": 0}, "what": "one cell of amorphous Sc₀.₆Zr₀.₄O₁.₇", "formula": "Sc24Zr16O68", "method": "Quenched from the melt with the learned potential PET-MAD, which also gave the vibrations, and relaxed with its cell in r²SCAN (our DFT code). The gap with vibrations is from one snapshot, so its difference from the gap at rest is noisy. A gap is at Γ. It passes over one filled level for every 20 anions, and up to as many empty ones that are spread over fewer than ten atoms. The optical permittivity is from r²SCAN in VASP.", "check_against_measurements": {"summary": "This method failed its check, against 20 barriers for holes by photoemission on MoS₂ and WS₂ of one or more layers. A change of insulator was 1.31 eV off (root mean square), where 0.5 was allowed and predicting no change gives 1.28. The values were 1.0 eV off, and the worst, one each of TiO₂ and ZnO, 2.5 eV. Three changes of channel on silica were 0.95 eV off, against 0.57. Six conduction edges by internal photoemission were from 0.4 eV too low to 1.4 eV too high. These figures are from before hydrogen was tethered to the anions in the melt. The channel's gap, which the barrier for electrons subtracts, is unchecked, as are the density, the permittivity and the bonds.", "properties": {}}, "caveats": ["By our own rule, a cell is partly crystallised if its cations' strongest Bragg peak is over half a perfect crystal's. Glassy ones have 0.15 to 0.4 of it, and some lie between.", "The hybrid's gaps of these glasses can miss those of real films by about 2 eV either way. Silica's is 9.9 eV against a measured 8.9 (Afanas'ev and Stesmans, 2000)."], "quench_ps": 13.8, "partly_crystallised": false, "density_g_cm3": 4.401, "optical_permittivity_zz": 4.314, "gap_ev": {"r2scan": 4.311, "hse06": 5.419, "dielectric_dependent_pbe0": 6.01, "dielectric_dependent_pbe0_with_vibrations": 5.624}, "cations": {"Sc": {"anions_around": 6.042, "median_bond_angstrom": 2.113}, "Zr": {"anions_around": 6.562, "median_bond_angstrom": 2.129}}, "largest_force_left_ev_angstrom": 0.038, "structure_from_learned_potential": {"lattice_angstrom": [[11.11, 0.0, 0.0], [0.0, 11.11, 0.0], [0.0, 0.0, 11.11]], "sites_fractional": [["O", 0.9265, 0.3103, 0.2644], ["Sc", 0.787, 0.0275, 0.1083], ["O", 0.3198, 0.2665, 0.5937], ["O", 0.8447, 0.1664, 0.013], ["Sc", 0.8771, 0.5506, 0.0475], ["Sc", 0.4165, 0.3918, 0.9232], ["O", 0.5775, 0.6934, 0.8915], ["O", 0.4533, 0.0995, 0.3703], ["Sc", 0.6719, 0.0674, 0.7128], ["O", 0.7385, 0.1678, 0.2606], ["O", 0.8446, 0.8852, 0.0241], ["Zr", 0.8182, 0.0527, 0.3875], ["Sc", 0.4752, 0.2398, 0.4787], ["O", 0.4924, 0.2344, 0.8952], ["O", 0.3541, 0.7308, 0.7142], ["O", 0.8315, 0.4494, 0.4294], ["Sc", 0.7591, 0.7723, 0.9103], ["Sc", 0.5792, 0.5851, 0.066], ["O", 0.6001, 0.4411, 0.9385], ["O", 0.9904, 0.0141, 0.4551], ["O", 0.0344, 0.232, 0.6734], ["O", 0.4235, 0.5175, 0.7956], ["O", 0.6152, 0.0796, 0.0396], ["O", 0.6249, 0.5039, 0.2222], ["O", 0.5025, 0.0228, 0.7994], ["Sc", 0.6051, 0.5515, 0.7863], ["Zr", 0.9232, 0.8938, 0.6202], ["O", 0.3463, 0.1416, 0.1201], ["O", 0.747, 0.7394, 0.3491], ["O", 0.2628, 0.6609, 0.0008], ["O", 0.1741, 0.5879, 0.246], ["O", 0.2875, 0.1124, 0.8726], ["O", 0.17, 0.9107, 0.0554], ["Sc", 0.368, 0.935, 0.3779], ["Zr", 0.6741, 0.265, 0.9805], ["Zr", 0.2114, 0.5058, 0.0853], ["O", 0.922, 0.4383, 0.6861], ["O", 0.9076, 0.9701, 0.2368], ["O", 0.1969, 0.479, 0.6785], ["O", 0.9776, 0.7069, 0.0546], ["Zr", 0.0364, 0.4525, 0.2905], ["O", 0.1662, 0.7838, 0.8195], ["Sc", 0.9222, 0.6155, 0.7347], ["Zr", 0.2451, 0.6018, 0.8138], ["O", 0.394, 0.4594, 0.0947], ["O", 0.2928, 0.0252, 0.6147], ["O", 0.0794, 0.7696, 0.5729], ["O", 0.2354, 0.8373, 0.2777], ["Zr", 0.0377, 0.8361, 0.9398], ["Sc", 0.1348, 0.1171, 0.5578], ["O", 0.3461, 0.3288, 0.3613], ["Zr", 0.2109, 0.8624, 0.659], ["Sc", 0.5608, 0.1006, 0.2249], ["Sc", 0.0803, 0.9613, 0.287], ["O", 0.0266, 0.4565, 0.0781], ["O", 0.2115, 0.0623, 0.3784], ["Sc", 0.6728, 0.7822, 0.5207], ["Zr", 0.1626, 0.7011, 0.401], ["O", 0.5687, 0.2792, 0.1507], ["Sc", 0.874, 0.7749, 0.193], ["O", 0.7941, 0.3816, 0.0787], ["O", 0.0581, 0.5666, 0.8415], ["Zr", 0.9275, 0.3307, 0.5403], ["Zr", 0.4385, 0.0701, 0.9724], ["O", 0.8193, 0.1988, 0.4968], ["O", 0.4466, 0.9254, 0.2067], ["O", 0.7583, 0.9421, 0.5206], ["Zr", 0.3256, 0.8102, 0.1074], ["Sc", 0.2387, 0.4103, 0.5184], ["O", 0.5907, 0.6205, 0.6131], ["O", 0.2344, 0.4298, 0.9131], ["Sc", 0.3887, 0.1434, 0.7135], ["O", 0.3112, 0.5744, 0.4685], ["O", 0.0064, 0.7765, 0.3321], ["O", 0.8522, 0.0313, 0.7108], ["Sc", 0.8771, 0.6304, 0.4183], ["Sc", 0.9703, 0.2761, 0.0908], ["Zr", 0.5068, 0.8391, 0.7948], ["Sc", 0.4793, 0.4009, 0.2494], ["Sc", 0.5929, 0.7931, 0.2461], ["Sc", 0.1527, 0.0921, 0.9916], ["O", 0.8973, 0.5715, 0.2378], ["O", 0.0959, 0.1275, 0.1674], ["O", 0.0514, 0.5544, 0.4457], ["O", 0.4091, 0.8861, 0.9596], ["Sc", 0.0817, 0.3847, 0.791], ["O", 0.0521, 0.2519, 0.9237], ["O", 0.6815, 0.8851, 0.7968], ["Zr", 0.2493, 0.2001, 0.2604], ["O", 0.5251, 0.851, 0.6146], ["O", 0.8383, 0.714, 0.5818], ["O", 0.0923, 0.3153, 0.4484], ["O", 0.9193, 0.7967, 0.7944], ["Sc", 0.922, 0.1466, 0.8278], ["O", 0.019, 0.014, 0.9075], ["O", 0.725, 0.6936, 0.0929], ["O", 0.5474, 0.1636, 0.6202], ["O", 0.5924, 0.3355, 0.3855], ["Zr", 0.4313, 0.6849, 0.5478], ["O", 0.5107, 0.774, 0.404], ["O", 0.1718, 0.3515, 0.199], ["Zr", 0.7422, 0.3624, 0.2773], ["O", 0.7359, 0.2076, 0.816], ["O", 0.0775, 0.9842, 0.6695], ["O", 0.6785, 0.9557, 0.2539], ["O", 0.292, 0.81, 0.4962], ["O", 0.7939, 0.5925, 0.8604], ["O", 0.4682, 0.6985, 0.1468]]}, "structure_after_r2scan": {"lattice_angstrom": [[11.161, 0.016, 0.043], [0.016, 11.232, -0.021], [0.043, -0.021, 10.915]], "sites_fractional": [["O", 0.9276, 0.3158, 0.2697], ["Sc", 0.7904, 0.0306, 0.1066], ["O", 0.343, 0.2786, 0.6075], ["O", 0.8453, 0.1716, 0.0135], ["Sc", 0.8801, 0.5517, 0.0482], ["Sc", 0.418, 0.3908, 0.9168], ["O", 0.5762, 0.6928, 0.8924], ["O", 0.4417, 0.1059, 0.3628], ["Sc", 0.6762, 0.0575, 0.7047], ["O", 0.7409, 0.1681, 0.2635], ["O", 0.8392, 0.8855, 0.0224], ["Zr", 0.8207, 0.0506, 0.3901], ["Sc", 0.4784, 0.2402, 0.4799], ["O", 0.4917, 0.2315, 0.8952], ["O", 0.3527, 0.7304, 0.716], ["O", 0.8177, 0.4457, 0.4379], ["Sc", 0.758, 0.7697, 0.9077], ["Sc", 0.5797, 0.5843, 0.0662], ["O", 0.6004, 0.4393, 0.9333], ["O", 0.9837, 0.0054, 0.4694], ["O", 0.0336, 0.2286, 0.6709], ["O", 0.4244, 0.5199, 0.7929], ["O", 0.6175, 0.0795, 0.0403], ["O", 0.6241, 0.5024, 0.2235], ["O", 0.513, 0.0186, 0.8008], ["Sc", 0.6046, 0.5536, 0.7833], ["Zr", 0.9217, 0.8901, 0.6229], ["O", 0.3394, 0.1433, 0.1142], ["O", 0.7463, 0.7456, 0.3517], ["O", 0.265, 0.6584, 0.0041], ["O", 0.172, 0.588, 0.2479], ["O", 0.2918, 0.101, 0.867], ["O", 0.1626, 0.9143, 0.0713], ["Sc", 0.3661, 0.9373, 0.3796], ["Zr", 0.674, 0.2655, 0.9763], ["Zr", 0.2157, 0.5018, 0.0875], ["O", 0.9256, 0.4372, 0.6893], ["O", 0.912, 0.975, 0.2353], ["O", 0.1965, 0.4795, 0.6791], ["O", 0.9728, 0.7097, 0.0552], ["Zr", 0.0385, 0.4574, 0.2921], ["O", 0.1663, 0.7846, 0.8272], ["Sc", 0.9254, 0.6151, 0.7335], ["Zr", 0.2446, 0.603, 0.8151], ["O", 0.3988, 0.4604, 0.0926], ["O", 0.2868, 0.026, 0.6062], ["O", 0.0788, 0.7676, 0.5797], ["O", 0.2457, 0.8329, 0.2768], ["Zr", 0.0332, 0.8407, 0.9428], ["Sc", 0.1186, 0.101, 0.5575], ["O", 0.3479, 0.3283, 0.3636], ["Zr", 0.2109, 0.8617, 0.6629], ["Sc", 0.5658, 0.1, 0.2273], ["Sc", 0.0923, 0.9561, 0.2555], ["O", 0.0284, 0.4575, 0.0814], ["O", 0.2039, 0.057, 0.3703], ["Sc", 0.6675, 0.7898, 0.528], ["Zr", 0.1552, 0.7044, 0.4015], ["O", 0.5722, 0.2777, 0.1514], ["Sc", 0.8713, 0.7791, 0.1974], ["O", 0.7949, 0.3842, 0.0768], ["O", 0.0585, 0.5661, 0.8444], ["Zr", 0.93, 0.3319, 0.5395], ["Zr", 0.4417, 0.0676, 0.973], ["O", 0.8276, 0.196, 0.5001], ["O", 0.4504, 0.9294, 0.2026], ["O", 0.7521, 0.9484, 0.5287], ["Zr", 0.3292, 0.807, 0.1061], ["Sc", 0.2501, 0.4082, 0.521], ["O", 0.5875, 0.6309, 0.613], ["O", 0.236, 0.4293, 0.9129], ["Sc", 0.3924, 0.1339, 0.7083], ["O", 0.3085, 0.5749, 0.4677], ["O", 0.0155, 0.7862, 0.3192], ["O", 0.8542, 0.0236, 0.7226], ["Sc", 0.8587, 0.6192, 0.4216], ["Sc", 0.9725, 0.2779, 0.0924], ["Zr", 0.5052, 0.8358, 0.7913], ["Sc", 0.4809, 0.399, 0.2492], ["Sc", 0.595, 0.7969, 0.2423], ["Sc", 0.1559, 0.0976, 0.9891], ["O", 0.8922, 0.5715, 0.2403], ["O", 0.0952, 0.136, 0.1642], ["O", 0.0353, 0.5652, 0.446], ["O", 0.4063, 0.8857, 0.9554], ["Sc", 0.083, 0.3863, 0.7916], ["O", 0.0561, 0.2518, 0.9234], ["O", 0.6825, 0.8657, 0.7723], ["Zr", 0.2505, 0.2001, 0.2622], ["O", 0.5096, 0.8581, 0.6078], ["O", 0.8361, 0.716, 0.5834], ["O", 0.0966, 0.3294, 0.449], ["O", 0.9207, 0.7927, 0.7986], ["Sc", 0.9214, 0.1472, 0.8285], ["O", 0.0174, 0.0176, 0.9164], ["O", 0.7211, 0.6968, 0.0958], ["O", 0.5515, 0.1461, 0.6096], ["O", 0.5931, 0.3359, 0.3874], ["Zr", 0.427, 0.6878, 0.5416], ["O", 0.5105, 0.7751, 0.4006], ["O", 0.1767, 0.3536, 0.2012], ["Zr", 0.742, 0.3615, 0.276], ["O", 0.7354, 0.2044, 0.8118], ["O", 0.0763, 0.9784, 0.6814], ["O", 0.6827, 0.9578, 0.2563], ["O", 0.288, 0.8098, 0.4964], ["O", 0.7941, 0.5933, 0.8603], ["O", 0.4698, 0.6999, 0.147]]}, "run_times": ["r²SCAN and HSE06 on the channel in our DFT code, 2 runs (3 to 12 atoms): 24 to 45 s each on 16 vCPUs (AMD EPYC, Intel Xeon).", "melt, quench and vibrations of the glass with PET-MAD, 6 runs (108 atoms): 1,836 to 2,384 s each on 4 vCPUs (AMD EPYC).", "r²SCAN relaxation of the glass in our DFT code, 6 runs (108 atoms): 117 to 609 s each on 16 vCPUs (AMD EPYC, Intel Xeon).", "levels of the glass in our DFT code, once with HSE06 and twice with dielectric-dependent PBE0, 6 runs (108 atoms): 247 to 283 s each on 16 vCPUs (AMD EPYC).", "melt and quench of the film with PET-MAD, 16 runs (139 atoms): 2,027 to 5,339 s each on 4 vCPUs (AMD EPYC).", "relaxation of the sheet on the film with PET-MAD and D3, 16 runs (175 atoms): 503 to 1,194 s each on 4 vCPUs (AMD EPYC).", "r²SCAN+rVV10 relaxation of the stack in our DFT code, 16 runs (175 atoms): 86 to 347 s each on 16 vCPUs (AMD EPYC)."]}